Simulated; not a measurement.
{"formula": "RbNaCaCl4", "space_group": "Imma", "property": "relaxed structure and formation energy", "method": {"name": "r²SCAN+rVV10", "program": "dft"}, "notes": ["A learned potential took the relaxation's first steps, and DFT finished it. No distortion of lower symmetry was looked for, except any that an order of spins or orbitals brings, so the crystal may be unstable against one.", "The hull is built from a list of measured and predicted phases of these elements, in the same method. Most of those were relaxed by a learned potential and then loosely by DFT, which in a few left the potential's cell as it was.", "A label such as Cl1 counts that element's sites, in the structure's order.", "The formation energy is relative to bcc Rb, bcc Na, fcc Ca and Cl₂ molecules.", "Our list of phases has no other structure of this formula, so none was compared.", "The gap of a halide in r²SCAN+rVV10 is typically 25 to 35% too narrow, by our tests."], "structure": {"cell": {"a": 8.075, "b": 7.806, "c": 13.737}, "sites": [["Rb", "4e", 0, 0.25, 0.6081], ["Na", "4a", 0, 0, 0], ["Ca", "4c", 0.25, 0.25, 0.25], ["Cl", "8h", 0, 0.0147, 0.2253], ["Cl", "8i", 0.2357, 0.25, 0.0512]], "relaxed_in": "r²SCAN+rVV10", "before_relaxation": {"source": "a calculated one from the Alexandria database", "space_group": "Imma", "cell": {"a": 8.466, "b": 8.696, "c": 12.849}, "sites": [["Rb", "4e", 0, 0.25, 0.6144], ["Na", "4a", 0, 0, 0], ["Ca", "4c", 0.25, 0.25, 0.25], ["Cl", "8h", 0, 0.0402, 0.2412], ["Cl", "8i", 0.2153, 0.25, 0.0369]]}}, "values": {"formation_energy_eV_per_atom": -2.411, "energy_above_hull_meV_per_atom": 92, "cohesive_energy_eV_per_atom": 3.76, "band_gap_eV": 5.3, "gap_is_direct": false, "least_direct_gap_eV": 5.42, "density_g_per_cm3": 2.23, "volume_Å3_per_atom": 30.92, "magnetic_order": "none", "dimensions_of_bonding": 3, "is_polar": false, "nearest_neighbours_Å": {"Ca–Cl": 2.73, "Na–Cl": 2.82, "Rb–Cl": 3.06}, "neighbours": {"Rb": "4 Cl (2 at 3.06 and 2 at 3.08 Å) [RbCl₄, with angles of 84, 89 and 122°]", "Na": "6 Cl (4 at 2.82 and 2 at 3.10 Å) [NaCl₆ octahedron, angles 74 to 106°]", "Ca": "6 Cl (2 at 2.73 and 4 at 2.75 Å) [CaCl₆ octahedron, angles 81 to 99°]", "Cl1": "2 Ca at 2.75 Å (94° apart), 1 Rb at 3.08 Å and 1 Na at 3.10 Å", "Cl2": "1 Ca at 2.73 Å, 2 Na at 2.82 Å and 1 Rb at 3.06 Å"}, "shortest_distances_of_other_pairs_Å": {"Na–Na": 3.9}, "lowest_mixture_of_other_formulas": [{"formula": "RbCaCl3", "space_group": "Pnma", "share_of_atoms": 0.714, "formation_energy_eV_per_atom": -2.646, "structure_is_from": "Alexandria"}, {"formula": "NaCl", "space_group": "Fm-3m", "share_of_atoms": 0.286, "formation_energy_eV_per_atom": -2.147, "structure_is_from": "the Materials Project"}], "energy_above_that_mixture_meV_per_atom": 92}, "notes_on_the_results": {"notes": ["Through its 6 Cl, Na shares edges with 2 Na and 4 Ca. Through its 6 Cl, Ca shares edges with 4 Na and 2 Ca. That count leaves out Rb.", "No moments survive from a start with parallel spins.", "The band gap is indirect, from the zone-boundary point k = (0, 0, 1) to Γ. The least direct gap lies at Γ. Here k is in the reciprocal axes of the conventional cell."], "on_the_method": {"known_error": "On compounds with a large volume per atom in our tests, it missed measured formation enthalpies by 0.06 eV per atom and volumes by 1.7% on average. Its competing phases and elements may have used any of our builds. Put on one zero, their energies agreed within 0.13 meV per atom in nine of ten, but about one magnetic run in fifty ended in another state."}}, "run_times": {"relaxation_and_ground_state": ["The learned potential PET-MAD, first guess at the structure, which DFT may not use (14 atoms): 17 s on 4 vCPUs (AMD EPYC).", "r²SCAN+rVV10 single point, 2 runs (14 atoms): 20 s (3×3×3 k-mesh, spin-polarised) and 22 s (96 k-points) on 4 vCPUs (Intel Xeon).", "r²SCAN+rVV10 relaxation, 2 runs (14 atoms, 3×3×3 k-mesh): 7 s (2 steps) and 15 s (8 steps) on 16 vCPUs (Intel Xeon).", "r²SCAN+rVV10 single point with band energies (14 atoms, 3×3×3 k-mesh, bands at 58 k-points): 13 s on 16 vCPUs (Intel Xeon).", "r²SCAN+rVV10 single point with band energies (14 atoms, 3×3×3 k-mesh, bands at 15 k-points): 17 s on 4 vCPUs (Intel Xeon).", "Together these used 14 vCPU-minutes."]}}